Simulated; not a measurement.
{"formula": "Co2Nb2O7", "space_group": "C2/m", "property": "magnetic ground state among collinear orders", "method": {"name": "r²SCAN+U (U = 2.3 eV on Co)", "program": "dft", "known_error": "On oxides and halides with a U in our tests, it told rightly whether a magnet has a net moment or is an antiferromagnet in 158 of 184, missed measured ordered moments by 0.3 μB on average, and gave an order to 10 of 11 that really have none. Its competing phases and elements may have used one too. Put on one zero, their energies agreed within 0.13 meV per atom in nine of ten, but about one magnetic run in fifty ended in another state."}, "notes": ["The moments are spins alone, and a site's is that within a sphere whose radius is about 0.4 of its atom's shortest bond.", "A label such as O2 counts that element's sites, in the structure's order.", "In our tests on oxides, the gap in r²SCAN with a U missed measured ones by 0.5 eV on average, and was about as often too wide as too narrow."], "caution": "Some of these results are doubtful; see the notes after them.", "structure": {"cell": {"a": 6.656, "b": 8.522, "c": 5.285, "beta": 101.14}, "sites": [["Co", "4g", 0, 0.3108, 0], ["Nb", "4i", 0.2558, 0, 0.3997], ["O", "2c", 0, 0, 0.5], ["O", "4i", 0.4404, 0, 0.7295], ["O", "8j", 0.227, 0.1825, 0.2118]], "relaxed_in": "r²SCAN+U (U = 2.3 eV on Co)", "starting_structure": "a guess, made by putting other elements into a known structure and scaling its cell"}, "values": {"magnetic_order": "antiferromagnetic", "kind_of_order_is_decided_in_this_method": true, "net_moment_μB_per_formula_unit": 0.0, "site_moments_μB": {"Co": [2.59, -2.59], "O2": [0.04, -0.04]}, "list_of_orders": [{"order": "the ground state's order (spins opposed in none of the Co–Co pairs at 3.23 Å, all at 3.49 Å and none at 5.29 Å)", "energy_meV_per_magnetic_atom": -6.0}, {"order": "spins opposed in all of the Co–Co pairs at 3.23 Å, all at 3.49 Å and 1/3 at 5.29 Å", "energy_meV_per_magnetic_atom": -5.3}, {"order": "spins opposed in none of the Co–Co pairs at 3.23 Å, all at 3.49 Å and 2/3 at 5.29 Å", "energy_meV_per_magnetic_atom": -5.1}, {"order": "spins opposed in all of the Co–Co pairs at 3.23 Å, all at 3.49 Å and all at 5.29 Å", "energy_meV_per_magnetic_atom": -4.8}, {"order": "parallel spins", "energy_meV_per_magnetic_atom": 0}]}, "ground_state": {"method": "r²SCAN+U", "program": "dft", "energy_above_hull_meV_per_atom": 84}, "notes_on_the_results": {"notes": ["By their coarse meshes of k-points, the list's energies can be several meV off.", "Spins are parallel out to 3.23 Å, and opposed in all of the Co–Co pairs at 3.49 Å. The spins form alternating (100) layers, 3.3 Å apart.", "This is the lowest state found from 13 collinear starts. The list's distances and energies, per Co, are from rougher runs with fewer k-points, on the structure relaxed from parallel spins. With the full k-points, and relaxed only where that promised a gain, this state lies 6.0 meV per Co below parallel spins. Relaxing this order promised next to no gain, so its structure is the one to which the parallel start relaxed. The list leaves out further states, from −3.8 up.", "The electrons with a U may settle in several states, and this is the lowest that a search found in this cell."]}}